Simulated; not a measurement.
{"material": "a (110) superlattice of rock-salt MgO and BeO, with 2 and 1 planes of cations in turn, stress-free", "wanted": "its energy against competing phases", "series": ["a (hkl) superlattice of rock-salt MgO and BeO, with 2 and 1 planes of cations in turn, stress-free: the layers' plane changes", "a (110) superlattice of rock-salt MgO and BeO, stress-free: the number of planes of each changes", "a (110) superlattice of rock-salt MgO and another oxide, with 2 and 1 planes of cations in turn, stress-free: that oxide changes"], "method": "Plane-wave PAW DFT in VASP 6.6.1 (a patched build, r10), at 0 K and without spin, in a neutral periodic cell, Mg₈Be₄O₁₂. It has a cutoff of 600 eV, mostly the GW potentials, a correction for Pulay stress, and 9 k-points, moved a quarter of a step off Γ. The learned potential PET-MAD searched for distortions from 34 shaken starts, and PBEsol relaxed its lowest minimum. Each functional relaxed the atoms and the lattice itself, and went on downhill wherever a vibration at Γ was unstable, alone or with a strain, whose stiffness was taken from the learned potential. So only distortions with this cell's period were tried. PBEsol then relaxed the cell again from the lowest minimum of at least eight more searches, each four times as long as the first and from another seed. None ended in another form of this phase that was clearly lower. Lower forms may remain. Each other phase has its own search and relaxations, in a cell and on a k-mesh of its own. The wurtzite cell had no test of its vibrations in DFT. HSE06's energies are for the r²SCAN+rVV10 structures, as PBEsol's on a fine k-mesh plus the hybrid's change from it on a coarse one.", "definitions": "A formula unit is that of the undoped host, MgO, with its share of any added or missing atoms. Energies have no zero-point or thermal part, and no surfaces. A cell's framework is the bonds of the cations on Mg's sites, up to 1.3 times each one's mean length. The cell counts as its phase while it keeps most of the ideal framework's bonds, gains few others, and keeps roughly its shape, so it may be tilted, distorted, or rebuilt around a dopant. Coordinations are Hoppe's effective ones. Wurtzite includes its flattened form, in which each atom has five bonds. Other compounds of these elements, which weren't tried, may lie lower.", "known_errors": ["Against measurements, where the first method is judged by marks that were set beforehand.", "Whether (Be,Mg)O films grow as rock salt or as wurtzite, in r²SCAN+rVV10, PBEsol, the LDA and HSE06: it's right in 2, 2, 2 and 2 of 2 (mark 100%). That passes.", "No superlattice has a check against measurements.", "No energy of splitting has a check against measurements.", "In four cases, finer k-meshes moved these energies by up to 1.5 meV per formula unit (6% of that difference), and HSE06's by up to 4 meV (1% of that one).", "The learned potential slightly favours polar forms. Of the first 135 cells that were searched again from another seed, two ended lower, by 1 and 4 meV per formula unit. "], "a_formula_unit_could_split_into": {"rock-salt MgO": 0.667, "wurtzite BeO": 0.333}, "its energy over the compounds into which it could split, in meV per formula unit": {"r²SCAN+rVV10": 310.0, "PBEsol": 305.5, "LDA": 325.0, "HSE06": 301.6, "methods_agree_on_the_sign": "yes"}, "each_phase_in_r²SCAN+rVV10": {"rock-salt": {"space_group": "P2_1/m", "a_b_c_A": [4.089, 4.089, 4.304], "volume_per_formula_unit_A3": 17.94, "mean_bond_A_and_coordination": {"Mg": [2.082, 5.8], "Be": [1.569, 3.0]}, "framework's_bonds": {"ideal": 72, "lost": 12, "new": 0}, "largest_shift_from_an_ideal_site_A": 0.9, "HSE06_gap_eV": 6.48}, "rock-salt MgO": {"space_group": "Fm-3m", "a_b_c_A": [4.187, 4.187, 4.187], "volume_per_formula_unit_A3": 18.35, "mean_bond_A_and_coordination": {"Mg": [2.093, 6.0]}, "framework's_bonds": {"ideal": 48, "lost": 0, "new": 0}, "largest_shift_from_an_ideal_site_A": 0.0, "HSE06_gap_eV": 6.66}, "wurtzite BeO": {"space_group": "P6_3mc", "a_b_c_A": [2.691, 2.691, 4.37], "volume_per_formula_unit_A3": 13.7, "mean_bond_A_and_coordination": {"Be": [1.645, 4.0]}, "framework's_bonds": {"ideal": 16, "lost": 0, "new": 0}, "largest_shift_from_an_ideal_site_A": 0.03, "HSE06_gap_eV": 9.6}}, "run_times": ["a search with the learned potential PET-MAD, 3 runs (8 to 24 atoms): 26 to 54 s each on 16 vCPUs (AMD EPYC).", "PBEsol relaxation in VASP, 8 runs (8 to 24 atoms): 9 to 77 s each on 16 vCPUs (AMD EPYC, Intel Xeon).", "PBEsol forces on displaced atoms in VASP, 3 runs (16 to 24 atoms): 86 to 232 s each on 16 vCPUs (AMD EPYC, Intel Xeon).", "r²SCAN+rVV10 relaxation in VASP, 3 runs (8 to 24 atoms): 57 to 439 s each on 16 vCPUs (AMD EPYC, Intel Xeon).", "PBEsol permittivity and Born charges by perturbation theory in VASP, 3 runs (16 to 24 atoms): 111 to 201 s each on 16 vCPUs (AMD EPYC, Intel Xeon).", "r²SCAN+rVV10 forces on displaced atoms in VASP, 3 runs (16 to 24 atoms): 291 to 383 s each on 16 vCPUs (AMD EPYC, Intel Xeon).", "r²SCAN+rVV10 relaxation under constant forces in VASP (24 atoms): 233 s on 16 vCPUs (Intel Xeon).", "PBEsol relaxation under constant forces in VASP (24 atoms): 84 s on 16 vCPUs (AMD EPYC).", "LDA relaxation in VASP, 3 runs (8 to 24 atoms): 5 to 123 s each on 16 vCPUs (AMD EPYC, Intel Xeon).", "LDA forces on displaced atoms in VASP, 2 runs (16 to 24 atoms): 42 to 326 s each on 16 vCPUs (AMD EPYC).", "LDA permittivity and Born charges by perturbation theory in VASP (24 atoms): 234 s on 16 vCPUs (AMD EPYC).", "LDA relaxation under constant forces in VASP (24 atoms): 86 s on 16 vCPUs (AMD EPYC).", "a search with the learned potential PET-MAD, 8 runs (24 atoms): 79 to 166 s each on 32 vCPUs (AMD EPYC, Intel Xeon).", "r²SCAN+rVV10 levels on a fine mesh in VASP (24 atoms): 245 s on 16 vCPUs (AMD EPYC).", "PBEsol levels on a fine mesh in VASP, 4 runs (8 to 24 atoms): 25 to 154 s each on 16 vCPUs (AMD EPYC, Intel Xeon).", "LDA levels on a fine mesh in VASP (24 atoms): 142 s on 16 vCPUs (AMD EPYC).", "HSE06 single point in VASP, 3 runs (8 to 24 atoms): 30 to 176 s each on 32 vCPUs (AMD EPYC).", "dielectric-dependent hybrid single point in VASP (24 atoms): 175 s on 32 vCPUs (AMD EPYC)."]}